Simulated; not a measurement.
{"formula": "Ba2HfTiS6", "space_group": "Fm-3m", "property": "refractive index and optical absorption", "method": {"name": "r²SCAN by independent particles, moved to HSE06's gap, without excitons, local fields, phonons or spin–orbit coupling", "program": "dft", "known_error": "In our tests on 54 crystals with direct gaps over 1.2 eV, it missed the refractive index measured below the gap by 3% on average, while Abbe numbers were about a quarter too high, and absorption near the edge was often only half the measured."}, "caution": "Some of these results are doubtful; see the notes after them.", "values": {"refractive_index_at_long_wavelengths": 3.18, "electronic_permittivity": 10.1, "refractive_index_at_589_nm": 3.36, "abbe_number": null, "onset_of_direct_absorption_at_1_per_μm_eV": 1.21, "onset_above_band_gap_eV": 0.41, "onset_of_direct_absorption_at_10_per_μm_eV": 1.59, "direct_absorption_at_589_nm_per_μm": 23, "efficiency_of_an_ideal_solar_cell_0.5_μm_thick_by_direct_absorption_percent": 19.0}, "structure": {"cell": {"a": 9.811}, "sites": [["Ba", "8c", 0.25, 0.25, 0.25], ["Hf", "4a", 0, 0, 0], ["Ti", "4b", 0.5, 0.5, 0.5], ["S", "24e", 0.2545, 0, 0]], "relaxed_in": "r²SCAN", "starting_structure": "a calculated one from the Open Quantum Materials Database"}, "ground_state": {"method": "r²SCAN", "program": "dft", "energy_above_hull_meV_per_atom": 45, "magnetic_order": "none"}, "notes_on_the_results": {"notes": ["Every transition is moved up by 0.49 eV, which makes the least direct gap 0.80 eV, as in HSE06. That is also its band gap.", "The transition across r²SCAN's least direct gap, at Γ, is forbidden or nearly so: its Kane energy 2|p|²/m is under 0.01 eV. The first transition at that point whose mean Kane energy is 1 eV or more lies 0.40 eV higher.", "Direct absorption that is under 1 per μm, but can still matter in a thick piece, begins at the least direct gap of 0.80 eV.", "Up to 8 eV, the mean ε₂, smoothed by 0.1 eV, has peaks of 12 at 2.7 eV, 8.9 at 4.3 eV and 8.6 at 6.2 eV.", "Light of 589 nm lies above the direct gap, so the index there is the real part of a complex one, which we haven't tested and which can change fast with the wavelength. The index rises by 0.0279 from 656 to 486 nm, for an Abbe number of 84.7, which doesn't count, since the crystal absorbs at or near those wavelengths.", "Sunlight (AM1.5G) offers 54.7 mA/cm² above the band gap of 0.80 eV, of which a film 500 nm thick on a mirror, with no reflection at its front, absorbs 40.7. With only the radiative loss of a perfect absorber with that gap, a film's efficiency would be 19.0%. That is as uncertain as the absorption near the edge.", "The shift exceeds the gap that it corrects, so the strength of the absorption near the edge is uncertain.", "Spin–orbit coupling, which is left out, narrows the least direct gap by 0.05 eV, and may move the onsets by as much.", "The onsets share the error of HSE06's gap. In our tests on 27 semiconductors to which it gave under 1 eV, HSE06 missed the measured gap by 0.2 eV on average.", "The remaining notes are on the crystal's structure and ground state.", "In r²SCAN, a gap as narrow as this crystal's is often half the real one, or less."]}, "run_times": {"this_property": ["HSE06 single point, 2 runs (10 atoms, 4×4×4 k-mesh): 13 to 15 s each on 16 vCPUs (AMD EPYC).", "r²SCAN single point with independent-particle optics (10 atoms, 5×5×5 k-mesh, 111 bands, k·p interpolation between the k-points): 45 s on 4 vCPUs (AMD EPYC).", "r²SCAN single point with independent-particle optics (10 atoms, 5×5×5 k-mesh, 1 k-point for the optics, 33 empty bands): 14 s on 4 vCPUs (AMD EPYC).", "Together these used 11 vCPU-minutes."]}}